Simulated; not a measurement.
{"formula": "V5CrAl2", "space_group": "I4/mmm", "property": "relaxed structure and formation energy", "method": {"name": "r²SCAN", "program": "our DFT code", "known_error": "On magnetic metals in our tests, it missed measured formation enthalpies by 0.08 eV per atom and volumes by 2% on average. Its competing phases and elements may have used any of our builds. Put on one zero, their energies agreed within 0.13 meV per atom in nine of ten, but about one magnetic run in fifty ended in another state."}, "notes": ["A learned potential took the relaxation's first steps, and DFT finished it. No distortion of lower symmetry was looked for, except any that an order of spins or orbitals brings, so the crystal may be unstable against one.", "The hull is built from a list of measured and predicted phases of these elements, in the same method. Most of those were relaxed by a learned potential and then loosely by DFT, which in a few left the potential's cell as it was.", "In our tests the cohesive energies of 22 transition metals missed by 0.4 eV per atom on average, and a compound carries its elements' errors in proportion.", "The states at the Fermi level are averaged over about 0.1 eV.", "A label such as V1 counts that element's sites, in the structure's order.", "The formation energy is relative to bcc V, antiferromagnetic bcc Cr and fcc Al.", "Our list of phases has no other structure of this formula, so none was compared.", "r²SCAN puts the magnetic metals Cr, Fe and Co too low in energy beside many of their compounds, so one that has been made can seem unstable, most of all where that element is among its competing phases. In our tests, the formation energies of CoSb, Co₂P, Zr₂Co, HfCo₂, FeGe, FeSi and Cr₃Si lay about 0.1 to 0.2 eV per atom above measured ones, but those of Pt's alloys with Cr or Fe (CrPt₃, FePt, FePt₃ and Fe₃Pt) lay about as far below.", "r²SCAN can give a metal moments that are too large, or that the real one lacks, and can choose the wrong order."], "values": {"formation_energy_eV_per_atom": -0.155, "energy_above_hull_meV_per_atom": 99, "cohesive_energy_eV_per_atom": 4.41, "band_gap_eV": 0.0, "states_at_fermi_level_per_eV_per_atom": 0.58, "unenhanced_sommerfeld_coefficient_mJ_per_K2_per_mol_of_atoms": 1.37, "density_g_per_cm3": 5.5, "volume_Å3_per_atom": 13.62, "magnetic_order": "antiferromagnetic", "kind_of_order_is_decided_in_this_method": true, "net_moment_μB_per_formula_unit": 0.0, "dimensions_of_bonding": 3, "is_polar": false, "nearest_neighbours_Å": {"V–Cr": 2.53, "V–V": 2.53, "V–Al": 2.69}, "neighbours": {"V1": "8 V at 2.53 Å, 2 Al at 2.95 Å and 4 Cr at 3.04 Å", "V2": "8 V (3 at 2.53 to 2.67 and 5 at 3.04 to 3.22 Å), 2 Cr at 2.53 Å and 4 Al at 2.69 Å", "Cr": "12 V (8 at 2.53 and 4 at 3.04 Å) and 2 Al at 2.94 Å", "Al": "9 V (8 at 2.69 and 1 at 2.95 Å), 1 Cr at 2.94 Å and 4 Al at 3.04 Å"}, "lowest_mixture_of_other_formulas": [{"formula": "V3Al", "space_group": "Fm-3m", "share_of_atoms": 0.833, "formation_energy_eV_per_atom": -0.278, "structure_is_from": "our own calculations"}, {"formula": "Cr4Al", "space_group": "I4/m", "share_of_atoms": 0.139, "formation_energy_eV_per_atom": -0.113, "structure_is_from": "Alexandria"}, {"formula": "CrAl", "space_group": "Pm-3m", "share_of_atoms": 0.028, "formation_energy_eV_per_atom": -0.232, "structure_is_by_analogy": true}], "energy_above_that_mixture_meV_per_atom": 99}, "structure": {"cell": {"a": 4.302, "c": 11.774}, "sites": [["V", "2a", 0, 0, 0], ["V", "8g", 0, 0.5, 0.1133], ["Cr", "2b", 0, 0, 0.5], ["Al", "4e", 0, 0, 0.2501]], "relaxed_in": "r²SCAN", "before_relaxation": {"source": "a calculated one from the Alexandria database", "space_group": "I4/mmm", "cell": {"a": 4.318, "c": 11.736}, "sites": [["V", "2a", 0, 0, 0], ["V", "8g", 0, 0.5, 0.1129], ["Cr", "2b", 0, 0, 0.5], ["Al", "4e", 0, 0, 0.2501]]}}, "repeats": [{"of": "relaxation and ground state", "report": ["VASP relaxed V₅CrAl₂ again in r²SCAN, from our DFT code's structure but with its own starting spins, with VASP's own PAW files and energies of the elements. Our DFT code's values are in brackets.", "It has space group I4/mmm, with a = 4.303 Å (4.302 Å), c = 11.778 Å (11.774 Å), and no atom shifted by more than 0.001 Å within the cell.", "Formation energy: −0.156 eV per atom (−0.155).", "Volume: 13.63 Å³ per atom (13.62).", "Gap: 0.00 eV (0.00).", "Net moment: 0.00 μB per formula unit (0.00).", "Largest site moment: 0.94 μB (0.94).", "Magnetism: antiferromagnetic, with no net moment. Spins are opposed in all of the V2–V2 pairs at 2.67 Å and in none at 3.04 Å. The spins form alternating (001) layers, 2.7 to 3.2 Å apart. The moments within atomic spheres, whose radii are about 0.4 of each atom's shortest bond and so grow with it, are V2 ±0.94 μB.", "This is the lowest state found from 33 collinear starts. On the structure relaxed from parallel spins, rougher runs with fewer k-points give the states these energies in meV per magnetic atom, by the share of pairs that are opposed: this order (all of V2–V2 at 2.62 Å and all at 3.21 Å), −20; all of V1–V2 at 2.52 Å, none of V2–V2 at 2.62 Å and all at 3.21 Å (0.4 μB on V and 0.6 μB on Cr), −4.1; all of V1–V2 at 2.52 Å, none of V2–V2 at 2.62 Å and all at 3.21 Å (0.4 μB on V and 0.5 μB on Cr), −4.1; no moments, 0. With each relaxed and with the full k-points, this state lies 25 meV per magnetic atom below the state without moments. The list leaves out further states, from −1.4 up. The atoms that count as magnetic here are 4/5 of the V."], "run_times": {"this_calculation": ["The learned potential PET-OMat, finite-difference Hessian to precondition DFT's relaxation, 7 runs (8 atoms): 8 to 28 s each on 4 vCPUs, summing to 86 s."]}}], "run_times": {"relaxation_and_ground_state": ["The learned potential PET-OMat, first guess at the structure, which DFT may not use (8 atoms): 9 s on 4 vCPUs (AMD EPYC).", "Our DFT code, r²SCAN single point, 2 runs (8 atoms, spin-polarised): 22 s (100 k-points) and 1.8 min (400 k-points, light settings) on 4 vCPUs (AMD EPYC).", "Our DFT code, r²SCAN relaxation, 5 runs (8 atoms, spin-polarised): from 13 s (400 k-points, 6 steps) to 17 s (864 k-points, 5 steps) on 16 vCPUs (AMD EPYC), summing to 72 s.", "Our DFT code, r²SCAN single point, 26 runs: from 7 s (8 atoms, 400 k-points, light settings) to 57 s (8 atoms, 864 k-points, spin-polarised) on 4 vCPUs (AMD EPYC), summing to 10 min.", "Our DFT code, r²SCAN single point, 9 runs (16 atoms, 200 k-points, spin-polarised, light settings): 9 to 14 s each on 16 vCPUs (AMD EPYC), summing to 1.7 min.", "Our DFT code, r²SCAN single point with band energies (8 atoms, 864 k-points, bands at 184 k-points, spin-polarised): 18 s on 16 vCPUs (AMD EPYC).", "Together these used 1.7 vCPU-hours."]}}